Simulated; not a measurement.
{"formula": "MgV3O6", "space_group": "P1", "property": "magnetic ground state among collinear orders", "method": {"name": "r²SCAN+U (U = 1 eV on V)", "program": "dft", "known_error": "On oxides and halides with a U in our tests, it told rightly whether a magnet has a net moment or is an antiferromagnet in 158 of 184, missed measured ordered moments by 0.3 μB on average, and gave an order to 10 of 11 that really have none. Its competing phases and elements may have used one too. Put on one zero, their energies agreed within 0.13 meV per atom in nine of ten, but about one magnetic run in fifty ended in another state."}, "notes": ["The moments are spins alone, and a site's is that within a sphere whose radius is about 0.4 of its atom's shortest bond.", "A label such as V1 counts that element's sites, in the structure's order.", "In our tests on oxides, the gap in r²SCAN with a U missed measured ones by 0.5 eV on average, and was about as often too wide as too narrow."], "caution": "Some of these results are doubtful; see the notes after them.", "structure": {"cell": {"a": 5.068, "b": 4.995, "c": 5.375, "alpha": 105.96, "beta": 104.71, "gamma": 111.2}, "sites": [["Mg", "1a", 0, 0, 0], ["V", "1a", 0.4508, 0.5509, 0.5042], ["V", "1a", 0.6522, 0.3981, 0.9883], ["V", "1a", 0.8286, 0.2012, 0.4721], ["O", "1a", 0.0233, 0.4011, 0.2527], ["O", "1a", 0.2758, 0.3349, 0.6969], ["O", "1a", 0.4467, 0.2172, 0.2246], ["O", "1a", 0.6277, 0.9773, 0.6977], ["O", "1a", 0.746, 0.8005, 0.222], ["O", "1a", 0.8384, 0.5692, 0.7342]], "relaxed_in": "r²SCAN+U (U = 1 eV on V)", "starting_structure": "a calculated one from the Materials Project"}, "values": {"magnetic_order": "ferromagnetic", "kind_of_order_is_decided_in_this_method": true, "net_moment_μB_per_formula_unit": 5.0, "magnetisation_T": 0.52, "site_moments_μB": {"V1": 0.95, "V2": 1.47, "V3": 1.42, "O2": -0.04, "O4": -0.05, "O5": -0.07}, "list_of_orders": [{"order": "parallel spins", "energy_meV_per_magnetic_atom": 0}, {"order": "spins opposed in none of the V1–V3 pairs at 2.93 Å, none of the V1–V2 pairs at 2.95 Å, all of the V1–V3 pairs at 3.03 Å, all of the V2–V3 pairs at 3.06 Å, none at 3.76 Å, all of the V1–V2 pairs at 3.90 Å and all at 3.94 Å", "energy_meV_per_magnetic_atom": 5.4}, {"order": "spins opposed in none of the V1–V3 pairs at 2.93 Å, all of the V1–V2 pairs at 2.95 Å, none of the V1–V3 pairs at 3.03 Å, none of the V2–V3 pairs at 3.06 Å, none at 3.76 Å, all of the V1–V2 pairs at 3.90 Å and none at 3.94 Å", "energy_meV_per_magnetic_atom": 12.0}, {"order": "spins opposed in none of the V1–V3 pairs at 2.93 Å, all of the V1–V2 pairs at 2.95 Å, none of the V1–V3 pairs at 3.03 Å, all of the V2–V3 pairs at 3.06 Å, all at 3.76 Å, all of the V1–V2 pairs at 3.90 Å and all at 3.94 Å", "energy_meV_per_magnetic_atom": 43}]}, "ground_state": {"method": "r²SCAN+U", "program": "dft", "energy_above_hull_meV_per_atom": 95}, "notes_on_the_results": {"notes": ["By their coarse meshes of k-points, the list's energies can be several meV off.", "Another structure of this formula, one from the Materials Project in space group P1 too but with its atoms arranged differently, lies 17 meV per atom below the crystal.", "The pairs that O bridges at over 140° are V–O–V at 3.76 to 3.97 Å (152 to 177°).", "This is the lowest state found from 33 collinear starts. The list's distances and energies, per V, are from rougher runs with fewer k-points, on the structure relaxed from parallel spins. With the two compared states relaxed and with the full k-points, the best other state lies 2.4 meV per V higher. The list leaves out further states, from +13.6 up.", "The electrons with a U may settle in several states, and this is the lowest that a search found in this cell."]}}